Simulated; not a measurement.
{"formula": "BaSnS3", "space_group": "Pnma", "property": "self-trapping of a carrier as a small polaron", "of": {"carrier": "hole"}, "method": {"name": "r²SCAN+rVV10 supercell at one k-point, searched from several distortions in PBEsol, with the carrier's self-interaction avoided by taking its energy from an orbital of the distorted, neutral cell and its forces from a run with a twentieth of it, and corrected for the cell's size", "program": "VASP 6.6.1, with our DFT code for the permittivities, and pydefect 0.10.1 for the correction", "known_error": "In 34 cases in oxides and halides, of which only three were free holes, it agreed with measurement on whether a carrier traps itself."}, "notes": ["The values leave out spin–orbit coupling.", "The remaining notes are on the crystal's structure and ground state.", "The gap in r²SCAN+rVV10 is typically 20 to 30% too narrow, by our tests."], "caution": "Some of these results are doubtful; see the notes after them.", "values": {"trapping_energy_eV": null}, "structure": {"cell": {"a": 8.533, "b": 3.933, "c": 14.56}, "sites": [["Ba", "4c", 0.0775, 0.25, 0.174], ["Sn", "4c", 0.3322, 0.25, 0.9427], ["S", "4c", 0.21, 0.25, 0.7903], ["S", "4c", 0.3387, 0.25, 0.5025], ["S", "4c", 0.4719, 0.25, 0.1011]], "relaxed_in": "r²SCAN+rVV10", "starting_structure": "a calculated one from the Materials Project"}, "ground_state": {"method": "r²SCAN+rVV10", "program": "our DFT code", "energy_above_hull_meV_per_atom": 0, "magnetic_order": "none"}, "notes_on_the_results": {"notes": ["The supercell has 80 atoms, and its images lie 11.6 Å apart. In that cell, at one mean-value k-point, away from Γ, VASP relaxed five starting distortions with PBEsol, and then with r²SCAN+rVV10 the two lowest that stayed localised. In r²SCAN+rVV10, at that k-point, the undistorted cell's highest filled orbital is 92% on S, counting only what lies within spheres about the atoms. The hole's level is the energy of the highest filled orbital of the distorted, neutral cell.", "The numbers below aren't settled, and the hole may not be trapped at all, since it is spread over many atoms, and bound only by the correction for the cell's size.", "The hole may trap itself, but gains only 0.09 eV over a free one at the valence-band top, which is within this method's error. Its level lies 0.37 eV above that edge, and the distortion costs 0.28 eV of that. In this small cell the hole is on the verge of spreading out, so these numbers are for the lowest-energy structure in which it stayed localised. The true polaron may be a little wider, with a slightly different energy, and its level's depth is less certain than usual.", "15% of its orbital is on one S, with 14% on another S nearby. The first S's 2 bonds to Sn, of 2.60 Å, change by between −0.01 and +0.14 Å, and its 3 bonds to Ba, of 3.27 Å, change by between −0.03 and +0.03 Å.", "These energies already include pydefect's correction for the cell's small size, mostly for the ions' polarisation beyond it. It lowers the hole's energy by 0.12 eV and deepens its level by 0.24 eV, but those parts depend on the supercell, and only the totals belong to the crystal. The correction uses a high-frequency permittivity of 6.2 to 7.2 by axis, and a static permittivity of 12 to 20 by axis.", "Other starting structures left the hole on and around one S (one with 3 Ba and 2 Sn neighbours) but with another distortion, 0.00 eV higher (too little to tell which is truly lower).", "Hopping barrier: not settled, since at a hop's midpoint the carrier spreads too far for this cell to show whether it is still bound."]}, "run_times": {"this_property": ["Our DFT code, r²SCAN single point, 2 runs (20 atoms): 16 s (20 k-points) and 21 s (84 k-points) on 4 vCPUs (AMD EPYC).", "Our DFT code, r²SCAN single point with band energies, 2 runs (20 atoms, 20 k-points): 7 s (bands at 25 k-points) and 12 s (bands at 46 k-points) on 16 vCPUs (AMD EPYC).", "Our DFT code, r²SCAN single point with band energies (20 atoms, 20 k-points, bands at 7 k-points): 9 s on 4 vCPUs (AMD EPYC).", "Our DFT code, r²SCAN DFPT Γ-point phonons, permittivity and Born charges with their ground state (20 atoms, 48 k-points, further k-points of its own for the field's response): 87 s on 16 vCPUs (AMD EPYC).", "pydefect, finite-size charge corrections, 7 runs: 3 to 6 s each on 4 vCPUs (AMD EPYC), summing to 26 s."]}}